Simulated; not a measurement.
{"formula": "BaSnS2", "space_group": "P2_1/c", "property": "the gap's shift by zero-point motion and by warming, and its slope", "method": {"name": "the gap with temperature, starting from the crystal as relaxed in r²SCAN+rVV10", "program": "VASP 6.6.1; our DFT code; the learned potential PET-OMAD; the learned potential PET-MAD", "settings": {"functional": "r2SCAN"}, "run_in": "r²SCAN", "by_quantity": ["band gap: r²SCAN+rVV10's gap plus its shift to 300 K, by r²SCAN's harmonic phonons, and in part a learned potential's expansion of a structure that it relaxed and DFT didn't", "slope of the gap with temperature, zero-point shift of the gap: r²SCAN's harmonic phonons, and in part a learned potential's expansion of a structure that it relaxed and DFT didn't"], "in_general": "Second-order perturbation theory (Allen, Heine and Cardona, non-adiabatic) shifts the ground state's band edges by PBEsol's or r²SCAN's harmonic phonons, corrected for long polar waves. Thermal expansion comes from a learned potential, which relaxes the crystal itself, and its effect from the ground state's method. Anharmonicity, spin–orbit coupling and excitons are omitted. PBE's zero-point shifts mostly lie within 25% of measured ones (Miglio and others, 2020), and slopes are usually too gentle. A run that names no functional takes r²SCAN where the tool allows that for the crystal, and otherwise PBEsol. In our tests on 15 crystals, r²SCAN's zero-point shifts were 40% over measured ones at the median. PBEsol's shifts are ABINIT's or Quantum ESPRESSO 7.5's, with our own pseudopotentials. r²SCAN's are VASP's, from displaced supercells. Our scripts join the sums and work out α, the expansion, supercells' force constants and, outside ABINIT, the longest waves."}, "values": {"zero-point_shift_of_the_gap_with_r²SCAN's_phonons_in_meV": -125, "shift_of_the_gap_at_300_K_from_the_static_crystal's_with_r²SCAN's_phonons_in_meV": -252, "change_of_the_gap_with_temperature_near_300_K_with_r²SCAN's_phonons_in_meV/K": -0.594, "change_of_the_gap_with_temperature_near_300_K_at_a_fixed_lattice_with_r²SCAN's_phonons_in_meV/K": -0.654, "zero-point_shift_of_the_gap_at_a_fixed_lattice_with_r²SCAN's_phonons_in_meV": -128, "shift_of_the_gap_at_300_K_at_a_fixed_lattice_with_r²SCAN's_phonons_in_meV": -271, "band_gap_at_300_K_with_r²SCAN's_phonons_in_eV": 1.76, "Fröhlich_coupling_α_of_the_more_strongly_coupled_carrier_with_r²SCAN's_phonons": 2.0}, "structure": {"cell": {"a": 6.102, "b": 12.155, "c": 6.262, "beta": 97.26}, "sites": [["Ba", "4e", 0.063, 0.1188, 0.2594], ["Sn", "4e", 0.4527, 0.6317, 0.6979], ["S", "4e", 0.1311, 0.125, 0.7669], ["S", "4e", 0.4221, 0.6605, 0.1061]], "relaxed_in": "r²SCAN+rVV10", "starting_structure": "a measured one from the Crystallography Open Database"}, "notes_on_the_results": {"notes": ["The gap with temperature, by the non-adiabatic theory of Allen, Heine and Cardona in VASP, with r²SCAN's electrons and harmonic phonons in the ground state's own cell. Between the ground state's band edges this calculation has a gap of 2.03 eV.", "At a fixed lattice, zero-point motion moves the valence edge (at a point near k = (0.46, 0, −0.36)) by +60 meV and the conduction edge (at the zone-boundary point k = (0.5, 0, 0)) by −68, and so the gap by −128. At 300 K these are +123, −148 and −271 meV.", "For comparison, the long-range field of polar phonons alone would bind a hole by 38 meV (α = 1.6, with ⟨√m⟩² = 0.51 electron masses), and an electron by 51 meV (α = 2, with ⟨√m⟩² = 0.91 electron masses). That is Fröhlich's αħω, with ε∞ = 6.5, ε₀ = 15.1 and a mean polar phonon of 24 meV. The Born charges and ε∞ are by perturbation theory in our DFT code, with r²SCAN.", "The phonons' mean energy is 19 meV. The atoms' root mean square displacements along one axis at 0 and 300 K are, in pm: S 5.7 and 12.9; Sn 4.5 and 13.2; Ba 4.3 and 12.4.", "The thermal expansion is by the quasi-harmonic approximation to first order, in the learned potential PET-OMAD, on a structure that the potential relaxed and DFT didn't. Put on the ground state's own cell, it changes the volume by +0.43% at 0 K and +1.03% at 300 K, by which temperature it has changed a by +0.31%, b by +0.22% and c by +0.53%. In r²SCAN+rVV10 that moves the gap by +3 and +19 meV, with a slope of +0.059 meV/K near 300 K. A second learned potential, PET-MAD, gives its own expansion, likewise of a structure that it relaxed, by which the gap in r²SCAN+rVV10 moves by +1 and +3 meV, with a slope of +0.010 meV/K. Such potentials' expansions are typically 10 to 20% off measurement, and they often err on which axis expands more.", "In all, the gap lies −125 meV from the static crystal's at 0 K, and −252 meV at 300 K. Near 300 K it changes by −0.594 meV/K: −0.654 by vibrations and +0.059 by expansion. With r²SCAN+rVV10's static gap of 2.02 eV, that leaves 1.76 eV at 300 K.", "The phonons were calculated in one supercell, of 64 atoms and with one wave vector for its electrons, and interpolated to a mesh of 12×6×12, with a correction for longer polar waves. Halving that mesh moves the shifts at 0 and 300 K by 27 and 11 meV, and the slope by 0.07 meV/K. The sum's broadening, of 20 meV, makes the polar phonons' part of the slope a tenth or two too steep. The valence edge's shift was taken 0.05 Å⁻¹ from it, at the nearest point that the sums' meshes hold, which makes it less sure."], "on_the_method": {"caveats": ["A second learned potential, PET-MAD, gives its own expansion, likewise of a structure that it relaxed, by which the gap in r²SCAN+rVV10 moves by +1 and +3 meV, with a slope of +0.010 meV/K. Such potentials' expansions are typically 10 to 20% off measurement, and they often err on which axis expands more."]}}, "run_times": {"this_calculation": ["Our DFT code, r²SCAN single point (16 atoms, 40 k-points): 10 s on 4 vCPUs (AMD EPYC).", "Our DFT code, r²SCAN DFPT permittivity and Born charges with their ground state (16 atoms, 40 k-points, further k-points of its own for the field's response): 41 s on 16 vCPUs (AMD EPYC).", "The learned potential PET-OMAD, relaxation, and quasi-harmonic phonons in supercells (16-atom unit cell): 96 s on 16 vCPUs (Intel Xeon).", "Our DFT code, r²SCAN+rVV10 single point, 7 runs (16 atoms, 84 k-points): 6 to 16 s each on 16 vCPUs, summing to 66 s.", "Our DFT code, r²SCAN+rVV10 single point with band energies, 7 runs (16 atoms, bands at 37 k-points): from 6 s to 25 s (both of those: 18 k-points) on 16 vCPUs, summing to 76 s.", "Our DFT code, r²SCAN+rVV10 single point with band energies, 2 runs (16 atoms, 20 k-points): 13 s (bands at 1 k-point) and 18 s (bands at 11 k-points) on 4 vCPUs (AMD EPYC).", "The learned potential PET-MAD, relaxation, and quasi-harmonic phonons in supercells (16-atom unit cell): 1.7 min on 16 vCPUs (AMD EPYC)."]}}